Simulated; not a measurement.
{"formula": "NaLi2NpBr6", "space_group": "R3", "property": "refractive index and optical absorption", "method": {"name": "r²SCAN+rVV10 by independent particles, moved to HSE06's gap, without excitons, local fields, phonons or spin–orbit coupling", "program": "dft", "known_error": "We have no test on magnets, and in our tests on 54 other crystals with direct gaps over 1.2 eV, it missed the refractive index measured below the gap by 3% on average."}, "notes": ["In a magnet one shift for all transitions is crude, and those within an ion's own shell, which colour many such crystals, are missing. With Np, spin–orbit coupling could lower the edge by anything from almost nothing to about 1.2 eV, and no value from this spectrum is corrected for that. If p, d or f levels of Np form a band edge, spin–orbit coupling mixes them, which can brighten a weak or forbidden transition, though not one that parity forbids, and can shrink the spread between polarisations. r²SCAN+rVV10 misplaces the f levels of Np, so the transitions from or to them are unreliable.", "Spin–orbit coupling, which is left out, splits a partly filled f shell, and may change the gap and this spectrum markedly.", "The onsets share the error of HSE06's gap. We have no test on such magnets, and in our tests on four magnetic dioxides of actinides HSE06 missed the measured gap by 0.3 eV on average.", "The remaining notes are on the crystal's structure and ground state.", "A partly filled 5f shell has several states in r²SCAN, and a calculation can end in one that is up to 0.1 eV per atom above the lowest, with another gap and another ranking of the magnetic orders.", "The ground state's moments on neptunium are the spins alone, without the orbital moments that spin–orbit coupling brings. The real moments on neptunium, and their order, may be quite different, or they may vanish.", "r²SCAN puts the filled 5f levels of neptunium too high and the empty ones too low, so the real gap may be much wider than r²SCAN's, as it was by 1.5 to 2 eV in our tests of three dioxides.", "r²SCAN+rVV10 can choose the wrong magnetic order, or give one to a crystal that really has none."], "caution": "Some of these results are doubtful; see the notes after them.", "values": {"refractive_index_at_long_wavelengths": 1.78, "electronic_permittivity": 3.16, "refractive_index_at_589_nm": 1.81, "refractive_index_at_589_nm_by_polarisation": {"across c": 1.8, "along c": 1.81}, "birefringence_at_long_wavelengths": 0.007, "birefringence_at_589_nm": 0.011, "abbe_number": 38, "onset_of_direct_absorption_at_1_per_μm_eV": 4.9, "onset_above_band_gap_eV": 1.07, "onset_of_direct_absorption_at_10_per_μm_eV": 5.13, "direct_absorption_at_589_nm_per_μm": 0, "efficiency_of_an_ideal_solar_cell_0.5_μm_thick_by_direct_absorption_percent": 0.0}, "structure": {"cell": {"a": 7.042, "c": 19.374}, "sites": [["Na", "3a", 0, 0, 0], ["Li", "3a", 0, 0, 0.1979], ["Li", "3a", 0, 0, 0.698], ["Np", "3a", 0, 0, 0.5057], ["Br", "9b", 0.0326, 0.3404, 0.77], ["Br", "9b", 0.0415, 0.702, 0.2714]], "relaxed_in": "r²SCAN+rVV10", "starting_structure": "a calculated one from the Alexandria database"}, "ground_state": {"method": "r²SCAN+rVV10", "program": "dft", "energy_above_hull_meV_per_atom": 45, "magnetic_order": "antiferromagnetic"}, "notes_on_the_results": {"notes": ["Every transition is moved up by 1.88 eV, which makes the least direct gap 3.83 eV, as in HSE06. That is also its band gap.", "The transition across r²SCAN+rVV10's least direct gap is forbidden or nearly so: its Kane energy 2|p|²/m is under 0.01 eV. No transition at that point up to 3.0 eV higher has a mean Kane energy of 1 eV.", "Direct absorption that is under 1 per μm, but can still matter in a thick piece, begins at the least direct gap of 3.83 eV.", "Some polarisation reaches 1 per μm at 4.76 eV, and at 5.15 eV all of them do, a spread of 0.39 eV. By axis, it is first reached at 5.01 eV across c and 4.76 eV along c. In between, the strongest absorption falls back to 0.13 per μm, at 4.84 eV.", "Up to 11 eV, the mean ε₂, smoothed by 0.1 eV, has peaks of 1.8 at 5.3 eV, 0.54 at 6.1 eV, 3.8 at 8.2 eV and 5.5 at 10.0 eV.", "The order of its spins splits polarisations that the given structure makes alike, so the spread of the onsets is unsure, and the birefringence may owe something to that order."]}, "run_times": {"this_property": ["HSE06 single point with band energies, 2 runs (20 atoms, 18 k-points, bands at 6 k-points, spin-polarised): 8.1 to 28 min each on 32 vCPUs (Intel Xeon).", "PBEsol+U single point, 2 runs (20 atoms, 4 k-points, spin-polarised): 19 to 77 s each on 4 vCPUs (Intel Xeon).", "PBEsol+U single point (20 atoms, 4 k-points, spin-polarised): 40 s on 16 vCPUs (Intel Xeon).", "PBEsol+U search for the lowest filling of the orbitals (20 atoms, 4 k-points, spin-polarised, light settings): 5.3 min on 4 vCPUs (Intel Xeon).", "r²SCAN+rVV10 single point with independent-particle optics, with its SCF unconverged (20 atoms, 72 k-points, 123 empty bands, spin-polarised): 17 min on 16 vCPUs (Intel Xeon).", "r²SCAN+rVV10 single point with independent-particle optics, 2 runs (20 atoms, 72 k-points, spin-polarised): 17 min (123 empty bands, k·p interpolation between the k-points) and 18 min (1 k-point for the optics, 61 empty bands) on 16 vCPUs.", "Together these used 34 vCPU-hours."]}}